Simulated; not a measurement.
{"formula": "KOsOCl4", "space_group": "C2/m", "property": "magnetic ground state among collinear orders", "method": {"name": "r²SCAN+rVV10", "program": "dft", "known_error": "On insulators without a U in our tests, it told rightly whether a magnet has a net moment or is an antiferromagnet in 124 of 135, missed measured ordered moments by 0.4 μB on average, and gave an order to 9 of 22 that really have none. Its competing phases and elements may have used any of our builds. Put on one zero, their energies agreed within 0.13 meV per atom in nine of ten, but about one magnetic run in fifty ended in another state."}, "notes": ["The moments are spins alone, and a site's is that within a sphere whose radius is about 0.4 of its atom's shortest bond. That holds only a third to three quarters of a 4d or 5d ion's spin.", "A label such as Cl1 counts that element's sites, in the structure's order.", "The values with spin–orbit coupling rest on a further run, with no atom moved and the spins started along c. All the others leave it out.", "Without a U, the gap in r²SCAN+rVV10 of a compound with moments on an open d shell can be several times too narrow.", "The magnetic orders were compared without spin–orbit coupling, which is strong on Os, and can change which is lowest."], "caution": "Some of these results are doubtful; see the notes after them.", "structure": {"cell": {"a": 12.131, "b": 3.736, "c": 7.149, "beta": 108.06}, "sites": [["K", "2a", 0, 0, 0], ["Os", "2d", 0, 0.5, 0.5], ["O", "2c", 0, 0, 0.5], ["Cl", "4i", 0.3539, 0, 0.1947], ["Cl", "4i", 0.3599, 0, 0.6613]], "relaxed_in": "r²SCAN+rVV10", "starting_structure": "a calculated one from the Open Quantum Materials Database"}, "values": {"magnetic_order": "antiferromagnetic", "kind_of_order_is_decided_in_this_method": true, "net_moment_μB_per_formula_unit": 0.0, "site_moments_μB": {"Os": [0.93, -0.93], "Cl1": [0.05, -0.05], "Cl2": [0.06, -0.06]}, "with_spin_orbit": {"sizes_of_spin_moments_μB": {"Os": 0.85}}, "without_it_on_the_same_k_points": {"sizes_of_spin_moments_μB": {"Os": 0.92}}, "list_of_orders": [{"order": "the ground state's order (spins opposed in all of the Os–Os pairs at 3.69 Å, half at 6.33 Å and all at 7.22 Å)", "energy_meV_per_magnetic_atom": -97}, {"order": "spins opposed in all of the Os–Os pairs at 3.69 Å, half at 6.33 Å and half at 7.22 Å", "energy_meV_per_magnetic_atom": -96}, {"order": "spins opposed in all of the Os–Os pairs at 3.69 Å, half at 6.33 Å and none at 7.22 Å", "energy_meV_per_magnetic_atom": -88}, {"order": "parallel spins (0.4 μB on Os)", "energy_meV_per_magnetic_atom": 0}]}, "ground_state": {"method": "r²SCAN+rVV10", "program": "dft", "energy_above_hull_meV_per_atom": 0}, "notes_on_the_results": {"notes": ["By their coarse meshes of k-points, the list's energies can be several meV off.", "Spins are opposed in all of the Os–Os pairs at 3.74 Å. The spins form alternating (1 1 −1) layers, 3.3 Å apart. The pairs that O bridges at over 140° are Os–O–Os at 3.74 Å (180°), all opposed.", "This is the lowest state found from 15 collinear starts. The list's distances and energies, per Os, are from rougher runs with fewer k-points, on the structure relaxed from parallel spins. With the two compared states relaxed and with the full k-points, this state lies 118 meV per Os below parallel spins. The list leaves out further states, from +3.1 up. In the list, the state at 0 is a metal."]}}